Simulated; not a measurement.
{"material": "amorphous B₅₃C₂₆H₁₆Si₅ at 2.004 g/cm³", "nominal_atomic_percent": {"B": 53.0, "C": 26.0, "H": 16.0, "Si": 5.0}, "how_its_cells_were_made": "Learned potentials (NEPs) cooled 6 melts of about 114 atoms (starting temperature 3000 to 3300 K) at 6.6 to 120 K/ps, at the stated density. Of several coolings of each, the amorphous one of lowest energy was annealed by the learned potential PET-MAD. The amorphous ones were 6 from NEP89. VASP, in r²SCAN+rVV10 without spin, then relaxed each glass's atoms at 0 K. Springs hindered gas molecules from forming while it was hot. The density is an input. So fast a quench leaves far more dangling bonds than a real film has, and the composition may really crystallise or unmix.", "cell": "Number 2 of 6. One cell's values scatter about the glass's.", "atoms_in_the_cell": {"B": 60, "C": 30, "H": 18, "Si": 5}, "structure": {"method": "A learned potential's quench, last relaxed in r²SCAN+rVV10 by our DFT code.", "cubic_cell_side_angstrom": 9.89, "positions_angstrom": {"B": [[5.27, 0.33, 4.14], [8.49, 1.41, 9.29], [5.3, 6.74, 1.55], [5.93, 9.62, 1.07], [8.04, 6.48, 4.61], [7.13, 8.55, 0.23], [9.54, 6.28, 6.83], [1.65, 5.88, 5.24], [6.14, 0.47, 8.03], [0.65, 3.36, 7.3], [3.82, 1.1, 3.47], [3.7, 2.32, 6.4], [0.18, 5.28, 2.66], [7.41, 1.35, 5.9], [1.65, 9.15, 9.7], [3.34, 4.25, 9.35], [1.53, 4.94, 7.58], [3.4, 0.53, 6.39], [9.63, 7.8, 8.85], [3.0, 1.44, 9.41], [3.76, 8.7, 6.26], [7.25, 8.55, 6.33], [6.38, 7.61, 8.84], [1.18, 4.39, 4.5], [9.21, 2.33, 4.3], [8.07, 1.65, 1.17], [4.39, 1.36, 5.19], [4.2, 2.21, 8.41], [4.01, 9.2, 3.28], [9.4, 4.72, 4.87], [1.2, 1.86, 8.25], [0.59, 4.09, 8.91], [2.17, 7.27, 7.63], [4.95, 4.99, 7.56], [5.21, 6.39, 9.68], [6.77, 6.81, 0.51], [0.24, 3.13, 5.5], [9.0, 8.65, 0.27], [2.93, 1.41, 7.72], [9.76, 2.41, 0.37], [5.17, 9.82, 5.9], [9.71, 7.59, 1.83], [6.45, 8.03, 1.79], [5.77, 9.25, 9.21], [8.77, 3.7, 6.48], [1.61, 7.06, 3.07], [6.72, 0.97, 3.39], [4.7, 8.46, 1.87], [2.38, 9.87, 3.75], [8.06, 7.99, 1.51], [6.36, 6.4, 6.64], [6.79, 2.77, 1.4], [4.28, 9.11, 0.26], [3.02, 8.35, 4.62], [4.62, 7.88, 8.84], [3.96, 7.36, 0.59], [7.99, 2.98, 0.0], [7.28, 2.42, 8.26], [4.75, 8.57, 4.75], [2.23, 9.51, 5.58]], "C": [[0.85, 6.32, 1.78], [5.77, 2.06, 8.39], [0.1, 2.71, 3.02], [1.95, 4.93, 9.1], [8.77, 5.42, 3.59], [1.28, 6.27, 6.74], [4.86, 4.92, 9.13], [2.54, 6.84, 4.29], [3.58, 2.81, 9.8], [7.59, 2.71, 6.76], [8.77, 7.38, 7.6], [9.3, 3.89, 9.88], [7.17, 7.4, 7.5], [1.12, 9.64, 2.78], [7.18, 5.6, 5.62], [1.01, 3.83, 2.98], [4.64, 6.3, 6.74], [3.81, 7.51, 7.42], [0.19, 1.21, 9.21], [2.92, 0.07, 0.24], [0.33, 9.88, 0.36], [8.02, 8.05, 4.97], [1.34, 7.86, 8.88], [0.75, 8.32, 2.78], [8.61, 5.22, 6.15], [9.84, 1.87, 1.84], [0.45, 0.56, 1.75], [6.67, 0.13, 6.61], [6.76, 1.04, 1.79], [7.94, 1.39, 4.42]], "H": [[9.35, 4.54, 0.86], [9.22, 8.31, 7.14], [7.82, 0.49, 8.9], [6.76, 4.72, 5.13], [8.43, 0.4, 4.25], [3.95, 1.81, 2.52], [7.65, 6.0, 0.62], [1.83, 3.75, 2.27], [9.02, 8.5, 4.91], [2.75, 0.34, 1.28], [6.85, 3.54, 2.32], [1.15, 9.29, 6.06], [5.43, 7.55, 4.48], [2.63, 1.29, 3.96], [7.52, 8.47, 4.09], [5.2, 5.82, 2.3], [4.89, 5.17, 4.18], [7.95, 4.85, 3.13]], "Si": [[4.21, 6.27, 4.91], [2.21, 3.53, 5.97], [5.39, 3.24, 0.06], [5.67, 3.2, 6.82], [2.04, 6.55, 0.27]]}}, "density": {"method": "It's an input.", "g_per_cm3": 2.0}, "pressure": {"method": "The static pressure at that density, in r²SCAN+rVV10 by our DFT code.", "known_error": "It was within 1.5 GPa of VASP's in 19 films. It depends on the quench, and isn't a prediction of a deposited film's stress.", "gpa": -4.0}, "thermal_conductivity": {"method": "Calculated by the harmonic theory of Allen and Feldman, in r²SCAN+rVV10 without spin, by our plane-wave PAW DFT code. That relaxed the cell's atoms again at its volume, to 0.003 eV/Å, and found its force constants by perturbation theory, at 500 eV and the k-point (¼, ¼, ¼). They were interpolated to 4×4×4 wavevectors, with the long-ranged forces of the Born charges. A mode's diffusivity sums its couplings to the others by the heat flux, and we gave that sum's delta function a Gaussian's standard deviation of 2.1 meV, which is four spacings of the lower half of the modes. The modes have Bose–Einstein statistics, and the structure is frozen at every temperature. Anharmonicity, the long free paths of sound waves, any electrons' heat and a film's interfaces are left out.", "known_error": "It failed its check, and can read far too low. For 17 films of silicon nitride, silicon and carbon at room temperature, it gave a median 0.7 of the measured value, and 0.4 to 1.0 for eight in ten. It told them apart no better than one constant does. Hydrogenated silicon came out at a third of the measured value, and a bulk diamond-like carbon at under a tenth. Three carbon films read 0.8 to 1.5 at room temperature, and 0.4 to 0.9 at 100 K.", "cautions": ["Some of these results are doubtful; see the notes after them."], "at_300_k_w_per_m_k": 1.15, "along_x_y_and_z_at_300_k_w_per_m_k": [1.25, 1.08, 1.12], "by_temperature_w_per_m_k": {"100 K": 0.378, "150 K": 0.625, "200 K": 0.84, "250 K": 1.01, "300 K": 1.15, "400 K": 1.34, "500 K": 1.46, "600 K": 1.53}, "notes_on_the_results": {"cautions": ["In this cell, halving or doubling the Gaussian changes the value at 100 K by 23%."]}}, "dielectric_response": {"method": "Perturbation theory in r²SCAN+rVV10 by our DFT code, on a shifted 2×2×2 mesh, with the ions' part from the harmonic modes at Γ. One soft mode can dominate that part in a cell.", "known_error": "These weren't checked against measurements, and defect levels in a quenched cell's gap can inflate them. In 16 cells the electronic constant was a median 7% above that of a method in VASP, and the static one 11%.", "electronic_dielectric_constant": 10.6, "static_dielectric_constant": 13.3, "mean_born_charges_e": {"B": 0.56, "C": -1.4, "H": -0.11, "Si": 2.06}}, "run_times": ["r²SCAN+rVV10 relaxation, perturbation theory with a field and Allen–Feldman sums in our DFT code (113 atoms): 497 s on 16 vCPUs (AMD EPYC)."]}